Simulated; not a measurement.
{"formula": "Ca2Pt2Zn15", "space_group": "R-3m", "property": "Bader charges", "method": {"name": "r²SCAN, with Bader's analysis of the density", "program": "our DFT code", "known_error": "In our tests on over 100 crystals, our DFT code's and VASP's mean charges of an element differed by 0.01 e in the median, and by about 0.3 e at most, in perchlorates, where our DFT code's match a calculation with all the electrons."}, "notes": ["Sites are numbered by element in the order of the structure's list, and are given only where an element's atoms differ by 0.05 e or more.", "A Bader charge is not an oxidation state: in a salt it's usually smaller, and in an alloy it also counts how the atoms share the space.", "Our own script averages the atoms' charges, and gives any maximum of the density on a bond between two like atoms of a non-metal or metalloid to those atoms.", "Electrons between the atoms, as in an electride, count as an atom's unless the density has a maximum there.", "The values leave out spin–orbit coupling."], "values": {"mean_charges_e": {"Ca": 1.39, "Pt": -1.0, "Zn": -0.05}, "charges_of_unlike_sites_e": {"Zn1": 0.08, "Zn2": -0.08, "Zn3": -0.09}, "mean_basin_volumes_Å3": {"Ca": 13.8, "Pt": 21.4, "Zn": 15.3}}, "structure": {"cell": {"a": 8.951, "c": 12.975}, "sites": [["Ca", "6c", 0, 0, 0.3385], ["Pt", "6c", 0, 0, 0.1105], ["Zn", "9d", 0.5, 0, 0.5], ["Zn", "18f", 0.2867, 0, 0], ["Zn", "18h", 0.1659, 0.8341, 0.486]], "relaxed_in": "r²SCAN", "starting_structure": "a calculated one from the Alexandria database"}, "ground_state": {"method": "r²SCAN", "program": "our DFT code", "energy_above_hull_meV_per_atom": 41, "magnetic_order": "none"}, "run_times": {"this_property": ["Our DFT code, r²SCAN single point with Bader charges (19 atoms, 400 k-points): 24 s on 16 vCPUs (Intel Xeon)."]}}